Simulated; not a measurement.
{"material": "amorphous SiO₂/largely crystalline HfO₂ with an oxide layer of 75% Ga and 25% Nd", "family": "dipole layers between amorphous silica and largely crystalline hafnia", "design": {"dopant": "Ga", "codopant": "Nd", "share": 25}, "added_cations_1e14_per_cm2": {"Ga": 5.44, "Nd": 1.81}, "method": "Learned potentials made this structure. NEP89 quenched the two films, and PET-MAD relaxed them, and then, with every mass set to 25 u, melted the middle of the stack at 5000 K, held it at 3200 K for 4.5 ps, cooled it to 1400 K in 9 ps and then to 100 K, and relaxed it. r²SCAN in our DFT code at 500 eV (PAW, Γ point, dipole correction) then relaxed it for up to 12 steps, towards 0.12 eV/Å. Atoms tagged 0 stayed where the potentials put them, and those tagged 2 moved as one body. The undoped stacks' and crystalline oxides' values were calculated beforehand in our DFT code, with the same PAW files. A threshold shift is the vacuum step of a blank, which is the same stack with a layer of HfO₂, less this stack's. The learned potential is poor for open 4f shells, so it melted La in place of Nd, and only the DFT relaxation tells the two apart. There Nd is trivalent, with its 4f electrons held in the core, so their levels are left out of the gap.", "check_against_measurements": "This method missed its check: for six elements, differences between mean shifts were 0.32 V off, where 0.25 was allowed and predicting no change gives 0.44. That supports a large change's direction, and not its size. The other quantities are unchecked. No measured shift was compared for Ga. No measured shift was compared for Nd.", "limits": "There is no silicon channel, gate metal or fixed charge, and the layer was put at the interface by hand. The potentials have no explicit long-range electrostatics. PET-MAD's energies favour large dipoles more than r²SCAN's do, so it probably exaggerates differences between layers. The slab's free faces can set its gap. The melt's height is fixed by an assumed volume for each oxide, which the added thickness mostly repeats.", "note": "This is one small glass. Its step scatters from glass to glass by 0.6 to 1.2 V, depending on the layer, so only the mean of many is a prediction. A state's shares are as our DFT code divides it among the atoms, and another division would give other shares.", "caution": "Some of these results are doubtful; see the notes after them.", "zero_of_the_shifts": "The blank only adds HfO₂ to HfO₂, which should shift nothing, yet its vacuum step lies 0.26 ± 0.05 V from that of the stack with no layer, for an unknown cause. So the zero of these shifts is unsure by about that much, and those from the blank were mostly more negative than the measured ones. This layer's mean shift is negative from the blank and positive from the stack with no layer, so the calculation doesn't show which way it moves a threshold.", "threshold_shift_of_all_cells_V": {"mean": -0.177, "standard_error": 0.075, "cells": 128, "mean_from_the_stack_with_no_layer": 0.088}, "r2SCAN": {"vacuum_step_hafnia_less_silica_eV": -0.884, "slab_gap_eV": 3.753, "highest_filled_state_shares": {"O": 0.95, "Si": 0.0, "Hf": 0.0, "Ga": 0.05, "Nd": 0.0}, "lowest_empty_state_shares": {"O": 0.49, "Si": 0.02, "Hf": 0.31, "Ga": 0.17, "Nd": 0.01}, "threshold_shift_V": -0.406, "largest_force_left_eV_per_angstrom": 0.094, "dopants": {"Ga": {"effective_coordination_number": 4.0, "oxygen_bond_angstrom": 1.87, "share_of_its_oxygens_on_Si": 0.35, "share_of_its_oxygens_on_Hf": 0.55}, "Nd": {"effective_coordination_number": 4.64, "oxygen_bond_angstrom": 2.318, "share_of_its_oxygens_on_Si": 0.7, "share_of_its_oxygens_on_Hf": 0.4}}, "Si_O_Si_bridges": 40, "oxygens_on_one_Si": 16, "O_O_bonds": 0}, "structure_from_the_learned_potentials": {"cell_angstrom": [10.5, 10.5, 29.0], "elements": "O O O Si O Si Si Si Si O O O Si O O Si O O Si O Si O O Si O Si O Si O Si O O O O O Si O O Si O Si O O O O O O Si O O O O O O O Si O Si Si Si Si O Si O O O O O Si O O O O Hf O Hf Hf O O O O O O O O O Hf Hf O O O Hf O Hf O O O O Hf O Hf O O O Hf O Hf Hf O O O O Hf Hf Hf O Hf Hf O Hf O O O Hf Hf Hf O O O Hf O Hf O O O O O O O O Hf O O O O O O O O O Ga Nd Ga Ga Ga O O Ga O Ga O Nd O O", "tags": "10100111100101111100001100001000111111010101001000010001111010110101010022122122122221112121112222212211211121221221111211112212122111212111122211111111111111111111", "positions_angstrom": [[2.82, 5.149, 10.269], [8.64, 5.703, 7.65], [2.412, 10.01, 9.496], [5.654, 4.928, 6.84], [6.681, 10.021, 8.95], [5.997, 0.985, 9.252], [9.91, 5.989, 13.244], [10.136, 0.739, 10.621], [1.553, 4.789, 9.349], [6.353, 4.644, 8.287], [8.553, 8.902, 7.532], [0.911, 6.652, 13.526], [1.719, 0.686, 8.631], [7.458, 9.016, 14.94], [3.175, 0.011, 12.114], [8.023, 8.044, 11.853], [4.597, 0.795, 10.011], [10.237, 4.48, 12.674], [2.967, 1.622, 6.062], [2.766, 3.223, 5.751], [8.082, 9.222, 9.029], [2.188, 3.916, 8.12], [5.146, 6.142, 10.651], [0.112, 3.31, 11.582], [8.873, 7.211, 5.503], [7.969, 4.474, 8.497], [9.904, 9.843, 5.491], [2.728, 4.519, 6.704], [9.274, 5.786, 14.71], [0.227, 0.651, 6.032], [0.451, 7.987, 6.872], [4.494, 1.259, 5.568], [6.773, 3.535, 12.41], [7.834, 8.064, 10.173], [7.937, 4.294, 10.1], [6.241, 8.263, 14.177], [0.869, 1.466, 9.77], [3.925, 4.421, 12.503], [8.563, 2.838, 6.109], [1.433, 2.659, 12.312], [8.208, 5.837, 6.079], [6.992, 1.873, 10.148], [2.876, 1.287, 7.656], [4.402, 8.761, 10.681], [8.455, 3.114, 7.723], [5.592, 3.574, 5.975], [9.104, 6.858, 12.16], [9.53, 8.482, 6.318], [0.432, 0.506, 7.648], [6.58, 5.996, 6.032], [1.726, 0.815, 5.37], [5.735, 7.063, 15.164], [4.114, 5.325, 6.966], [0.811, 6.047, 8.659], [7.326, 1.817, 5.694], [4.274, 4.861, 10.975], [8.529, 9.488, 12.387], [3.632, 10.122, 10.573], [5.715, 5.942, 16.299], [1.43, 6.865, 7.407], [4.259, 0.125, 13.478], [1.761, 5.754, 6.256], [6.747, 3.35, 10.817], [0.408, 4.068, 10.193], [8.563, 4.352, 5.423], [6.045, 1.517, 16.096], [5.712, 1.647, 7.807], [0.39, 10.458, 11.8], [5.797, 2.002, 6.236], [5.16, 3.598, 10.398], [2.737, 7.598, 8.037], [9.898, 2.016, 5.728], [8.151, 3.038, 21.817], [9.625, 10.037, 23.201], [8.666, 2.738, 17.782], [9.626, 3.037, 23.202], [1.787, 8.287, 22.098], [9.468, 10.418, 17.6], [0.42, 4.785, 23.569], [2.9, 6.537, 21.814], [0.205, 7.868, 16.246], [5.621, 6.539, 21.62], [8.479, 1.288, 23.63], [3.228, 4.787, 23.628], [8.149, 6.54, 21.818], [1.836, 10.184, 17.402], [7.77, 1.116, 16.951], [10.341, 2.585, 19.507], [0.42, 8.288, 23.572], [4.227, 5.014, 19.459], [5.62, 10.037, 21.62], [5.54, 9.947, 19.512], [4.471, 8.272, 19.214], [10.488, 6.246, 19.456], [0.374, 3.036, 21.614], [5.669, 1.287, 23.577], [2.903, 3.037, 21.813], [8.48, 8.289, 23.63], [4.374, 3.036, 23.204], [3.45, 2.975, 17.863], [7.038, 1.288, 22.105], [3.227, 1.288, 23.627], [1.304, 4.993, 16.432], [4.999, 9.26, 13.858], [7.039, 4.788, 22.104], [0.915, 2.018, 14.836], [5.482, 6.58, 19.532], [8.792, 9.731, 19.4], [0.371, 10.036, 21.615], [9.399, 4.447, 19.694], [0.372, 6.538, 21.615], [8.481, 4.79, 23.629], [1.443, 0.821, 13.259], [7.036, 8.289, 22.107], [1.79, 4.786, 22.098], [4.132, 0.896, 19.108], [2.648, 4.995, 18.066], [4.972, 2.751, 19.646], [1.596, 1.528, 20.025], [4.371, 10.037, 23.205], [1.753, 6.908, 18.427], [7.043, 10.166, 18.188], [1.478, 4.71, 19.741], [5.042, 3.139, 16.416], [1.788, 1.288, 22.098], [9.625, 6.538, 23.201], [9.296, 5.924, 17.751], [5.669, 4.787, 23.574], [8.919, 0.875, 15.291], [4.372, 6.536, 23.204], [5.624, 3.036, 21.62], [0.344, 0.727, 16.311], [6.473, 4.541, 15.936], [9.942, 8.149, 19.567], [3.227, 8.287, 23.626], [0.342, 9.824, 14.42], [0.42, 1.288, 23.569], [6.133, 3.272, 18.206], [2.745, 8.063, 15.585], [6.405, 1.346, 20.091], [7.851, 4.547, 18.307], [2.899, 10.038, 21.814], [8.148, 10.038, 21.817], [5.668, 8.287, 23.579], [6.885, 5.022, 20.007], [6.705, 7.665, 12.724], [4.083, 3.264, 14.704], [0.824, 2.122, 17.694], [6.451, 6.317, 17.734], [7.03, 8.42, 20.029], [1.206, 8.111, 14.643], [4.756, 7.478, 8.99], [2.42, 1.23, 18.414], [5.136, 3.109, 13.144], [1.871, 8.304, 17.176], [9.171, 10.298, 9.694], [5.247, 1.296, 13.055], [10.259, 6.084, 16.214], [3.041, 0.482, 14.463], [8.83, 9.911, 14.136], [9.521, 2.122, 11.328], [2.004, 4.19, 14.251], [9.249, 1.077, 19.999], [4.196, 5.413, 16.689]]}, "structure_after_r2SCAN": {"cell_angstrom": [10.5, 10.5, 29.0], "elements": "O O O Si O Si Si Si Si O O O Si O O Si O O Si O Si O O Si O Si O Si O Si O O O O O Si O O Si O Si O O O O O O Si O O O O O O O Si O Si Si Si Si O Si O O O O O Si O O O O Hf O Hf Hf O O O O O O O O O Hf Hf O O O Hf O Hf O O O O Hf O Hf O O O Hf O Hf Hf O O O O Hf Hf Hf O Hf Hf O Hf O O O Hf Hf Hf O O O Hf O Hf O O O O O O O O Hf O O O O O O O O O Ga Nd Ga Ga Ga O O Ga O Ga O Nd O O", "tags": "10100111100101111100001100001000111111010101001000010001111010110101010022122122122221112121112222212211211121221221111211112212122111212111122211111111111111111111", "positions_angstrom": [[2.906, 5.236, 10.185], [8.64, 5.703, 7.65], [2.396, 9.984, 9.462], [5.654, 4.928, 6.84], [6.681, 10.021, 8.95], [5.99, 0.973, 9.245], [9.88, 5.897, 13.142], [10.145, 0.704, 10.613], [1.591, 4.812, 9.349], [6.353, 4.644, 8.287], [8.553, 8.902, 7.532], [0.887, 6.501, 13.51], [1.719, 0.686, 8.631], [7.391, 8.769, 14.879], [3.173, -0.105, 12.047], [8.042, 7.874, 11.753], [4.577, 0.794, 9.981], [10.249, 4.351, 12.706], [2.967, 1.622, 6.062], [2.766, 3.223, 5.751], [8.082, 9.222, 9.029], [2.188, 3.916, 8.12], [5.228, 6.102, 10.73], [0.164, 3.223, 11.581], [8.873, 7.211, 5.503], [7.969, 4.474, 8.497], [9.904, 9.843, 5.491], [2.728, 4.519, 6.704], [9.072, 5.816, 14.523], [0.227, 0.651, 6.032], [0.451, 7.987, 6.872], [4.494, 1.259, 5.568], [6.711, 3.447, 12.408], [7.823, 7.998, 10.092], [7.93, 4.273, 10.102], [6.203, 8.023, 14.058], [0.876, 1.46, 9.775], [3.88, 4.36, 12.475], [8.563, 2.838, 6.109], [1.457, 2.548, 12.329], [8.208, 5.837, 6.079], [6.993, 1.851, 10.14], [2.876, 1.287, 7.656], [4.458, 8.747, 10.559], [8.455, 3.114, 7.723], [5.592, 3.574, 5.975], [9.182, 6.716, 11.949], [9.53, 8.482, 6.318], [0.432, 0.506, 7.648], [6.58, 5.996, 6.032], [1.726, 0.815, 5.37], [5.572, 6.831, 14.986], [4.114, 5.325, 6.966], [0.811, 6.047, 8.659], [7.326, 1.817, 5.694], [4.302, 4.848, 10.983], [8.528, 9.303, 12.327], [3.642, 10.081, 10.499], [5.407, 5.726, 16.134], [1.43, 6.865, 7.407], [4.264, -0.054, 13.395], [1.761, 5.754, 6.256], [6.738, 3.321, 10.81], [0.512, 4.069, 10.258], [8.563, 4.352, 5.423], [5.79, 1.316, 15.983], [5.712, 1.647, 7.807], [0.385, 10.4, 11.776], [5.797, 2.002, 6.236], [5.155, 3.578, 10.372], [2.737, 7.598, 8.037], [9.898, 2.016, 5.728], [7.702, 2.854, 21.684], [9.176, 9.853, 23.069], [8.32, 2.569, 17.637], [9.177, 2.853, 23.069], [1.338, 8.103, 21.966], [9.188, 10.243, 17.51], [-0.029, 4.601, 23.436], [2.451, 6.353, 21.681], [0.056, 7.716, 16.172], [5.172, 6.355, 21.487], [8.03, 1.104, 23.497], [2.779, 4.603, 23.495], [7.7, 6.356, 21.685], [1.542, 10.01, 17.332], [7.52, 0.905, 16.811], [9.968, 2.45, 19.371], [-0.029, 8.104, 23.439], [3.837, 4.882, 19.286], [5.171, 9.853, 21.488], [5.171, 9.758, 19.356], [4.076, 8.108, 18.978], [10.106, 6.063, 19.309], [-0.075, 2.852, 21.481], [5.219, 1.103, 23.444], [2.453, 2.853, 21.68], [8.031, 8.105, 23.498], [3.925, 2.852, 23.071], [3.129, 2.784, 17.732], [6.588, 1.104, 21.973], [2.778, 1.104, 23.494], [1.018, 4.84, 16.26], [5.015, 9.06, 13.672], [6.59, 4.604, 21.971], [0.877, 1.844, 14.818], [5.113, 6.428, 19.384], [8.457, 9.586, 19.289], [-0.078, 9.852, 21.482], [8.981, 4.298, 19.578], [-0.077, 6.354, 21.482], [8.032, 4.606, 23.496], [1.454, 0.672, 13.272], [6.586, 8.105, 21.974], [1.34, 4.602, 21.966], [3.76, 0.712, 19.009], [2.289, 4.776, 17.925], [4.606, 2.562, 19.513], [1.196, 1.345, 19.91], [3.922, 9.853, 23.072], [1.422, 6.697, 18.378], [6.73, 10.01, 18.085], [1.054, 4.451, 19.549], [4.754, 2.911, 16.306], [1.339, 1.104, 21.965], [9.176, 6.354, 23.068], [8.979, 5.722, 17.573], [5.22, 4.602, 23.441], [8.743, 0.7, 15.175], [3.923, 6.352, 23.071], [5.174, 2.852, 21.487], [0.107, 0.567, 16.215], [6.201, 4.318, 15.839], [9.549, 7.955, 19.433], [2.778, 8.103, 23.493], [0.279, 9.673, 14.376], [-0.03, 1.104, 23.436], [5.789, 3.09, 18.104], [2.64, 7.879, 15.65], [6.015, 1.158, 19.963], [7.48, 4.375, 18.166], [2.45, 9.854, 21.681], [7.699, 9.854, 21.684], [5.218, 8.103, 23.446], [6.476, 4.857, 19.866], [6.765, 7.421, 12.645], [3.88, 3.001, 14.548], [0.495, 1.975, 17.59], [6.08, 6.127, 17.59], [6.591, 8.22, 19.9], [1.147, 7.964, 14.641], [4.709, 7.327, 9.008], [2.064, 1.06, 18.329], [5.05, 2.96, 13.064], [1.688, 8.128, 17.192], [9.174, 10.275, 9.693], [5.237, 1.147, 12.998], [9.995, 5.965, 16.081], [3.055, 0.212, 14.42], [8.748, 9.698, 14.077], [9.531, 2.089, 11.303], [1.915, 4.088, 14.184], [8.871, 0.94, 19.876], [3.876, 5.171, 16.461]]}, "notes_on_the_results": {"known_limit": "Where our DFT code holds a lanthanide's 4f shell in the core, it uses pslibrary's PAW files with an added f projector. That projector was set by agreement with VASP, so a repeat in VASP isn't wholly independent. "}, "run_times": ["melt and quench of 2 cells with the learned potential PET-MAD, 64 runs (164 atoms): 2,640 to 5,559 s each on 4 vCPUs (AMD EPYC, Intel Xeon).", "r²SCAN relaxation in our DFT code, 128 runs (164 atoms): 117 to 1,167 s each on 16 vCPUs (AMD EPYC, Intel Xeon).", "HSE06 single point in our DFT code, 4 runs (164 atoms): 481 to 775 s each on 16 vCPUs (AMD EPYC, Intel Xeon)."]}